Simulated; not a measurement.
{"series": "S in place of Si at the grain boundaries of NiSi (MnP type)", "what_changes": "the boundary", "about": "These values are gathered from the members' own records, and the series may have further members that aren't given here. A pair of members is compared in the methods that have both. The methods disagree on it if two put it in opposite orders, each by more than any stated margin, and it's otherwise too close to tell if one is within that margin. Signs are counted likewise. A percentage is null where the mean size is within the margin. Agreement between methods doesn't show that they're right.", "quantities": [{"quantity": "segregation energy, in eV: the guest's lowest form at the boundary less its lowest in the bulk, so negative where it's bound", "methods_and_checks": ["r²SCAN relaxations, from a learned potential's search, with the other methods as single points on those structures, scaled to their own lattices. They're at 0 K, with one guest in a small periodic cell. A guest is kept to its named sort of site, in the bulk too, though it may prefer another. In our tests on 6 cases in conducting compounds, twice the area moved the lowest segregation energy by 0.03 eV on average (3% of the mean size, and at most 0.05 eV), and the change in the work of separation by 0.02 eV on average (2% of the mean size, and at most 0.03 eV). Harder searches on other potentials found a form over 0.05 eV lower, in the bulk or at the boundary, in 1 of 20 random cases, and on the faces in 1 of 20. The wider cells were of NiAl, RuAl and TiN, the searches were in those, ZrN and TaN, and neither had a silicide or an antisite. Too few measurements could be compared to pass or fail our segregation energies in conducting compounds. Against the only one, a loosely measured free energy in NiAl, r²SCAN bound the guest too strongly, by 438% of the measured size."], "members": [{"member": "(011) twin boundary", "r²SCAN": -0.22, "PBEsol": -0.19, "RPBE": -0.18}, {"member": "(101) twin boundary", "r²SCAN": -0.32, "PBEsol": -0.3, "RPBE": -0.25}, {"member": "(110) twin boundary", "r²SCAN": -0.3, "PBEsol": -0.24, "RPBE": -0.25}, {"member": "(111) twin boundary", "r²SCAN": -0.56, "PBEsol": -0.55, "RPBE": -0.49}], "agreement": {"margin": 0.05, "all methods": {"on_each_member's_sign": {"agree": 4, "disagree": 0}, "on_each_pair's_order": {"agree": 4, "disagree": 0, "too_close_to_tell": 2}}, "PBEsol against r²SCAN": {"on_each_member's_sign": {"agree": 4, "disagree": 0}, "on_each_pair's_order": {"agree": 4, "disagree": 0, "too_close_to_tell": 2}, "mean_difference": 0.03, "mean_absolute_difference_as_percent_of_the_mean_size": 8.6, "mean_absolute_difference_in_changes_between_members_as_percent_of_their_mean_size": 15.4}, "RPBE against r²SCAN": {"on_each_member's_sign": {"agree": 4, "disagree": 0}, "on_each_pair's_order": {"agree": 5, "disagree": 0, "too_close_to_tell": 1}, "mean_difference": 0.0575, "mean_absolute_difference_as_percent_of_the_mean_size": 16.4, "mean_absolute_difference_in_changes_between_members_as_percent_of_their_mean_size": 10.6}}}, {"quantity": "change in the ideal work of separation, in eV for each guest, when the boundary is parted into two free faces, with the guest in its lowest form on or just under either face", "methods_and_checks": ["r²SCAN relaxations, from a learned potential's search, with the other methods as single points on those structures, scaled to their own lattices. They're at 0 K, with one guest in a small periodic cell. A guest is kept to its named sort of site, in the bulk too, though it may prefer another. In our tests on 6 cases in conducting compounds, twice the area moved the lowest segregation energy by 0.03 eV on average (3% of the mean size, and at most 0.05 eV), and the change in the work of separation by 0.02 eV on average (2% of the mean size, and at most 0.03 eV). Harder searches on other potentials found a form over 0.05 eV lower, in the bulk or at the boundary, in 1 of 20 random cases, and on the faces in 1 of 20. The wider cells were of NiAl, RuAl and TiN, the searches were in those, ZrN and TaN, and neither had a silicide or an antisite. Too few measurements could be compared to pass or fail our changes to cohesion in conducting compounds. r²SCAN had the right sign for 0 of 2 guests that mechanical tests find to strengthen NiAl's boundaries, or for 2 of 2 with the guest left where the cut finds it. No other compound was checked."], "members": [{"member": "(011) twin boundary", "r²SCAN": -1.78, "PBEsol": -1.73, "RPBE": -1.72}, {"member": "(101) twin boundary", "note": "So its faces are metastable, and the value of a guest that disturbs them is unsure by up to about 1.3 eV.", "r²SCAN": -2.32, "PBEsol": -2.06, "RPBE": -2.23}, {"member": "(110) twin boundary", "note": "So its faces are metastable, and the value of a guest that disturbs them is unsure by up to about 0.3 eV.", "r²SCAN": -2.33, "PBEsol": -2.13, "RPBE": -2.29}, {"member": "(111) twin boundary", "r²SCAN": -1.8, "PBEsol": -1.64, "RPBE": -1.65}], "agreement": {"margin": 0.05, "all methods": {"on_each_member's_sign": {"agree": 4, "disagree": 0}, "on_each_pair's_order": {"agree": 4, "disagree": 0, "too_close_to_tell": 2}}, "PBEsol against r²SCAN": {"on_each_member's_sign": {"agree": 4, "disagree": 0}, "on_each_pair's_order": {"agree": 4, "disagree": 0, "too_close_to_tell": 2}, "mean_difference": 0.168, "mean_absolute_difference_as_percent_of_the_mean_size": 8.1, "mean_absolute_difference_in_changes_between_members_as_percent_of_their_mean_size": 30.9}, "RPBE against r²SCAN": {"on_each_member's_sign": {"agree": 4, "disagree": 0}, "on_each_pair's_order": {"agree": 4, "disagree": 0, "too_close_to_tell": 2}, "mean_difference": 0.085, "mean_absolute_difference_as_percent_of_the_mean_size": 4.1, "mean_absolute_difference_in_changes_between_members_as_percent_of_their_mean_size": 16.6}}}]}